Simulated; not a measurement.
{"formula": "SrGa2O4", "space_group": "I-42d", "property": "Bader charges", "method": {"name": "r²SCAN, with Bader's analysis of the density", "program": "our DFT code", "known_error": "In our tests on over 100 crystals, our DFT code's and VASP's mean charges of an element differed by 0.01 e in the median, and by about 0.3 e at most, in perchlorates, where our DFT code's match a calculation with all the electrons."}, "notes": ["A Bader charge is not an oxidation state: in a salt it's usually smaller, and in an alloy it also counts how the atoms share the space.", "Our own script averages the atoms' charges, and gives any maximum of the density on a bond between two like atoms of a non-metal or metalloid to those atoms.", "The remaining notes are on the crystal's structure and ground state.", "The gap in r²SCAN is typically 20 to 30% too narrow, by our tests."], "caution": "The crystal's structure or ground state is in some doubt; see the notes after the results.", "structure": {"cell": {"a": 7.731, "c": 6.269}, "sites": [["Sr", "4a", 0, 0, 0], ["Ga", "8d", 0.4302, 0.25, 0.125], ["O", "16e", 0.0533, 0.7077, 0.8785]], "relaxed_in": "r²SCAN", "starting_structure": "a calculated one from the Alexandria database"}, "values": {"mean_charges_e": {"Sr": 1.62, "Ga": 1.9, "O": -1.35}, "mean_basin_volumes_Å3": {"Sr": 15.8, "Ga": 8.9, "O": 15.0}}, "ground_state": {"method": "r²SCAN", "program": "our DFT code", "energy_above_hull_meV_per_atom": 97, "magnetic_order": "none"}, "notes_on_the_results": {"notes": ["The remaining notes are on the crystal's structure and ground state.", "The crystal lies 97 meV per atom above another structure of this formula, one from the Materials Project in space group P2_1/c."]}, "run_times": {"this_property": ["Our DFT code, r²SCAN single point with Bader charges (14 atoms, 192 k-points): 16 s on 4 vCPUs (AMD EPYC)."]}}